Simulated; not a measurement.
{"formula": "Rb2Sc2HfTe6", "space_group": "C2/m", "property": "spin–orbit splittings at the band edges", "method": {"name": "r²SCAN with spin–orbit coupling", "program": "dft", "known_error": "In our tests on 11 semiconductors with no atom heavier than tellurium, r²SCAN's split-off energies were typically 5% under the measured ones (in Carrier and Wei, arXiv:cond-mat/0403409), while its gaps are usually too narrow, and its spin splittings have had only one test against measurement (Sakano et al., arXiv:1205.3005)."}, "notes": ["The bands, and so the gap, were made self-consistent with spin–orbit coupling, with no atom moved.", "The crystal has an inversion, which with time reversal keeps every level twofold, so no band's spins are split.", "Coordinates of k are in the reciprocal axes of the conventional cell.", "The remaining notes are on the crystal's structure and ground state.", "Without spin–orbit coupling, a narrow gap in r²SCAN+rVV10 of a compound of Sb, Te, Hg or Tl can be too wide as well as too narrow.", "With spin–orbit coupling a gap in r²SCAN+rVV10 is usually too narrow, so it needn't be nearer the real one than the gap without."], "caution": "Some of these results are doubtful; see the notes after them.", "structure": {"cell": {"a": 7.226, "b": 12.522, "c": 8.974, "beta": 105.89}, "sites": [["Rb", "4g", 0, 0.1676, 0], ["Sc", "4h", 0, 0.3319, 0.5], ["Hf", "2c", 0, 0, 0.5], ["Te", "4i", 0.2674, 0, 0.3093], ["Te", "8j", 0.2318, 0.1629, 0.6922]], "relaxed_in": "r²SCAN+rVV10", "starting_structure": "a calculated one from the Alexandria database"}, "values": {"r²SCAN_gap_without_the_coupling_eV": 0.8, "r²SCAN_gap_with_the_coupling_eV": 0.49, "valence_top_at": "Γ", "conduction_bottom_at": "zone-boundary point k = (0, 1, 0)", "valence_spin_splitting_meV": 0, "valence_spin_splitting_coefficient_α_eV_Å": 0, "conduction_spin_splitting_meV": 0, "conduction_spin_splitting_coefficient_α_eV_Å": 0}, "ground_state": {"method": "r²SCAN+rVV10", "program": "dft", "energy_above_hull_meV_per_atom": 0, "magnetic_order": "none"}, "notes_on_the_results": {"notes": ["Without the coupling, the valence edge at Γ has three levels within 926 meV. With it, the second pair of levels there lies 442 meV lower than the first, and the third 1.47 eV lower. The closest fit to one threefold level has a split-off energy of 928 meV. That doesn't count as a value, since levels so far apart may be unrelated, and fit by chance.", "Without the coupling, the conduction edge isn't a threefold level that lies clear of the other bands, so it gets no split-off energy."]}, "run_times": {"this_property": ["r²SCAN single point, 2 runs (11 atoms): 12 s (30 k-points) and 28 s (100 k-points) on 4 vCPUs (Intel Xeon).", "r²SCAN single point with band energies, 2 runs (11 atoms, 80 k-points): 12 s (bands at 43 k-points) and 22 s (bands at 127 k-points) on 16 vCPUs (Intel Xeon).", "r²SCAN+SOC single point with band energies (11 atoms, 45 k-points, with a search for the band edges over many further k-points): 23 s on 16 vCPUs (Intel Xeon).", "Together these used 18 vCPU-minutes."]}}